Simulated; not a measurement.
{"formula": "Sr2GaNbO6", "space_group": "I4/m", "property": "electric field gradients and quadrupole couplings", "method": {"name": "r²SCAN", "program": "dft", "known_error": "In our tests on 74 crystals, 83 quadrupole couplings of various elements lay typically 10% from the measured ones, and within 25% four times in five, though small ones can be far off."}, "notes": ["The gradients are for atoms at rest. Vzz is the tensor's principal value of largest size. A coupling is the size of eQVzz/h, for the isotope's tabulated quadrupole moment Q (Stone, IAEA, INDC(NDS)-0833, 2021). A site's number counts its element's sites in the structure's order.", "The remaining notes are on the crystal's structure and ground state.", "In a wide-gap oxide of Ti, V, Nb, Ta, Mo or W, the gap in r²SCAN is typically 0 to 15% below the measured edge of absorption, by our tests."], "structure": {"cell": {"a": 5.562, "c": 7.928}, "sites": [["Sr", "4d", 0, 0.5, 0.25], ["Ga", "2a", 0, 0, 0], ["Nb", "2b", 0, 0, 0.5], ["O", "4e", 0, 0, 0.2501], ["O", "8h", 0.2219, 0.2778, 0]], "relaxed_in": "r²SCAN", "starting_structure": "a calculated one from the Materials Cloud three-dimensional crystals database, as copied in the data set Massive Atomic Diversity"}, "values": {"sites": {"Sr": {"Vzz_1e21_V_per_m2": -2.22, "asymmetry": 0.0, "isotope": "87Sr", "quadrupole_coupling_size_MHz": 16.4, "highest_NQR_line_MHz": 2.73}, "Ga": {"Vzz_1e21_V_per_m2": 0.34, "asymmetry": 0.0, "Vzz_axis": "along c (towards a neighbouring O)", "isotope": "69Ga", "quadrupole_coupling_size_MHz": 1.39, "highest_NQR_line_MHz": 0.697}, "Nb": {"Vzz_1e21_V_per_m2": 0.43, "asymmetry": 0.0, "isotope": "93Nb", "quadrupole_coupling_size_MHz": 3.3, "highest_NQR_line_MHz": 0.55}, "O1": {"Vzz_1e21_V_per_m2": 3.26, "asymmetry": 0.0, "isotope": "17O", "quadrupole_coupling_size_MHz": 2.02, "highest_NQR_line_MHz": 0.606}, "O2": {"Vzz_1e21_V_per_m2": 3.47, "asymmetry": 0.07, "isotope": "17O", "quadrupole_coupling_size_MHz": 2.14, "highest_NQR_line_MHz": 0.643}}}, "ground_state": {"method": "r²SCAN", "program": "dft", "energy_above_hull_meV_per_atom": 0, "magnetic_order": "none"}, "notes_on_the_results": {"notes": ["By Löwdin's projections, Ga's p orbital along the axis of Vzz holds 0.45 electrons, and the two across it 0.45 each on average. These counts move charge from anions to cations, so they compare only between sites with like neighbours, and to about 0.03 electron. So small an imbalance says little about the gradient."]}, "run_times": {"this_property": ["r²SCAN single point with electric field gradients (10 atoms, 300 k-points): 5 s on 4 vCPUs (AMD EPYC).", "r²SCAN single point (10 atoms, 300 k-points): 6 s on 4 vCPUs (AMD EPYC).", "Together these used 44 vCPU-seconds."]}}